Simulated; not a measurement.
{"formula": "Ca3SiO4Cl2", "space_group": "P2_1/c", "property": "large polarons", "method": {"name": "r²SCAN, by Fröhlich's model and Feynman's solution of it, from the band masses, the Born charges and the vibrations at Γ", "program": "dft", "known_error": "In our tests on six simple semiconductors and halides, the electrons' coupling lay within 20% of the value that follows from measurements in five (listed by Devreese, arXiv:cond-mat/0004497) and was half of it in CuCl (whose measured phonon we took from memory), and holes, edges of d or f bands and compounds of Pb, Bi or Po weren't tested."}, "notes": ["Masses are in electron masses, at the polar phonons' energy from each band edge, and α is the Fröhlich coupling. The model leaves out short-range forces, which can trap a carrier whatever its α.", "Here k is in the reciprocal vectors of the cell that is given.", "The remaining notes are on the crystal's structure and ground state.", "The gap in r²SCAN is typically 20 to 30% too narrow, by our tests."], "caution": "Some of these results are doubtful; see the notes after them.", "structure": {"cell": {"a": 9.806, "b": 6.716, "c": 10.853, "beta": 105.72}, "sites": [["Ca", "4e", 0.0732, 0.2179, 0.388], ["Ca", "4e", 0.3038, 0.7412, 0.4548], ["Ca", "4e", 0.4198, 0.0422, 0.7282], ["Si", "4e", 0.3805, 0.2498, 0.4699], ["O", "4e", 0.2664, 0.0833, 0.8939], ["O", "4e", 0.2793, 0.0695, 0.4957], ["O", "4e", 0.4842, 0.1975, 0.3799], ["O", "4e", 0.4849, 0.1878, 0.1086], ["Cl", "4e", 0.0087, 0.203, 0.6243], ["Cl", "4e", 0.2173, 0.6767, 0.6826]], "relaxed_in": "r²SCAN", "starting_structure": "a measured one from the Crystallography Open Database"}, "values": {"electron_frohlich_coupling": 3.11, "electron_polaron_binding_meV": 156, "electron_polaron_mass_m_e": 1.2, "hole_frohlich_coupling": null, "hole_polaron_binding_meV": null, "hole_polaron_mass_m_e": null, "mean_longitudinal_polar_phonon_meV": 48}, "ground_state": {"method": "r²SCAN", "program": "dft", "energy_above_hull_meV_per_atom": 0, "magnetic_order": "none"}, "notes_on_the_results": {"notes": ["ε∞ is 2.85 and ε₀ is 8.24, and 1/ε∞ − 1/ε₀, as a mean over directions, is 0.229. The longitudinal polar modes that screen most lie between 18 and 118 meV. One mean stands for them only roughly.", "Electrons, at Γ: the conductivity mass is 0.60, and α uses ⟨√m⟩² = 0.60. Summed over the polar modes, α is 3.11, and with a mean phonon of 48 meV the length √(ħ/2mω) is 11.5 Å. The polaron is bound by 156 meV, and its mass is 1.2.", "Holes, at the zone-boundary point k = (0.5, 0, 0): the conductivity mass is 2.7, and α uses ⟨√m⟩² = 3.6. Summed over the polar modes, α is 7.61, and with a mean phonon of 48 meV the length √(ħ/2mω) is 4.7 Å. The polaron is bound by 432 meV, and its mass is 440. With the band's anisotropy, the coupling is taken to add to the polaron's mass as α = 10.73 would in a round band. By direction and band, the masses run from about 1.1 to 14 or more, so one mass stands for them only roughly. The polaron's binding and mass are unsure, since so strongly coupled a carrier may well trap itself and hop, which a large polaron's model doesn't describe. None of these numbers for the holes counts as a value, since in r²SCAN another valley at Γ, or a flat stretch of the band, lies within 0.05 eV of their edge, and the model leaves that out."]}, "run_times": {"this_property": ["r²SCAN DFPT Γ-point phonons, permittivity and Born charges with their ground state (40 atoms, 18 k-points, further k-points of its own for the field's response): 73 s on 16 vCPUs (AMD EPYC).", "r²SCAN single point with band energies, 4 runs (40 atoms, 18 k-points): from 6 s (bands at 5 k-points) to 96 s (bands at 105 k-points) on 16 vCPUs, summing to 3.5 min.", "Together these used 75 vCPU-minutes."]}}